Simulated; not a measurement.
{"formula": "SrAtF", "space_group": "P4/nmm", "property": "electric field gradients and quadrupole couplings", "method": {"name": "r²SCAN+rVV10", "program": "dft", "known_error": "In our tests on 74 crystals, 83 quadrupole couplings of various elements lay typically 10% from the measured ones, and within 25% four times in five, though small ones can be far off."}, "notes": ["The gradients are for atoms at rest. Vzz is the tensor's principal value of largest size. A coupling is the size of eQVzz/h, for the isotope's tabulated quadrupole moment Q (Stone, IAEA, INDC(NDS)-0833, 2021).", "Spin–orbit coupling is left out, which can move the gradients at and beside At. In our tests it moved some heavy elements' by next to nothing, and Bi's in Bi₂Se₃ by over half.", "We haven't compared a gradient at At with measurement, so the known error doesn't cover it.", "The remaining notes are on the crystal's structure and ground state.", "Nearly all the compounds of At from which the hull is built are copies of like elements' compounds, so a missing competing phase is likelier than usual.", "Spin–orbit coupling, left out unless a result names it, is strong in At. In our r²SCAN tests it raised four astatides' formation energies by 0.2 eV per At atom, lowered KAtF₄'s by as much, and narrowed the astatides' gaps by up to 0.9 eV.", "The gap in r²SCAN+rVV10 is typically 20 to 30% too narrow, by our tests.", "With spin–orbit coupling a gap in r²SCAN+rVV10 is usually too narrow, so it needn't be nearer the real one than the gap without."], "structure": {"origin_choice": 2, "cell": {"a": 4.281, "c": 9.205}, "sites": [["Sr", "2c", 0.25, 0.25, 0.1412], ["At", "2c", 0.25, 0.25, 0.67], ["F", "2a", 0.75, 0.25, 0]], "relaxed_in": "r²SCAN+rVV10", "starting_structure": "a guess, made by putting other elements into another crystal's structure, with its cell estimated from like compounds, by learned potentials and a fit to DFT's volumes"}, "values": {"sites": {"Sr": {"Vzz_1e21_V_per_m2": 3.79, "asymmetry": 0.0, "Vzz_axis": "along c", "isotope": "87Sr", "quadrupole_coupling_size_MHz": 28.0, "highest_NQR_line_MHz": 4.66}, "At": {"Vzz_1e21_V_per_m2": -4.15, "asymmetry": 0.0}, "F": {"Vzz_1e21_V_per_m2": -0.57, "asymmetry": 0.0}}}, "ground_state": {"method": "r²SCAN+rVV10", "program": "dft", "energy_above_hull_meV_per_atom": 0, "magnetic_order": "none"}, "run_times": {"this_property": ["r²SCAN+rVV10 single point with electric field gradients (6 atoms, 216 k-points): 8 s on 4 vCPUs (Intel Xeon)."]}}